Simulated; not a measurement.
{"material": "amorphous SiO₂/largely crystalline HfO₂ with an oxide layer of 75% La and 25% Tc", "family": "dipole layers between amorphous silica and largely crystalline hafnia", "design": {"dopant": "La", "codopant": "Tc", "share": 25}, "added_cations_1e14_per_cm2": {"La": 5.44, "Tc": 1.81}, "method": "Learned potentials made this structure. NEP89 quenched the two films, and PET-MAD relaxed them, and then, with every mass set to 25 u, melted the middle of the stack at 5000 K, held it at 3200 K for 4.5 ps, cooled it to 1400 K in 9 ps and then to 100 K, and relaxed it. r²SCAN at 500 eV (PAW, Γ point, dipole correction) then relaxed it for up to 12 steps, towards 0.12 eV/Å. Atoms tagged 0 stayed where the potentials put them, and those tagged 2 moved as one body. The undoped stacks' and crystalline oxides' values were calculated beforehand in the DFT code, with the same PAW files. A threshold shift is the vacuum step of a blank, which is the same stack with a layer of HfO₂, less this stack's. In trials with Tc alone, no chain of bonds joined the silica to the hafnia in 8 of 11 cells. The shift of such a cell is that of two separate faces with the oxide between them, and not of a bonded gate stack.", "check_against_measurements": "This method missed its check: for six elements, differences between mean shifts were 0.32 V off, where 0.25 was allowed and predicting no change gives 0.44. That supports a large change's direction, and not its size. The other quantities are unchecked. No measured shift was compared for Tc.", "limits": "There is no silicon channel, gate metal or fixed charge, and the layer was put at the interface by hand. The potentials have no explicit long-range electrostatics. PET-MAD's energies favour large dipoles more than r²SCAN's do, so it probably exaggerates differences between layers. The slab's free faces can set its gap. The melt's height is fixed by an assumed volume for each oxide, which the added thickness mostly repeats.", "note": "This is one small glass. Its step scatters from glass to glass by 0.6 to 1.2 V, depending on the layer, so only the mean of many is a prediction. A state's shares are as the DFT code divides it among the atoms, and another division would give other shares.", "zero_of_the_shifts": "The blank only adds HfO₂ to HfO₂, which should shift nothing, yet its vacuum step lies 0.26 ± 0.05 V from that of the stack with no layer, for an unknown cause. So the zero of these shifts is unsure by about that much, and those from the blank were mostly more negative than the measured ones.", "threshold_shift_of_all_cells_V": {"mean": -0.511, "standard_error": 0.071, "cells": 113, "mean_from_the_stack_with_no_layer": -0.247}, "r2SCAN": {"vacuum_step_hafnia_less_silica_eV": -0.64, "slab_gap_eV": 0.478, "highest_filled_state_shares": {"O": 0.95, "Si": 0.0, "Hf": 0.05, "La": 0.0, "Tc": 0.0}, "lowest_empty_state_shares": {"O": 0.51, "Si": 0.01, "Hf": 0.0, "La": 0.0, "Tc": 0.48}, "threshold_shift_V": -1.02, "largest_force_left_eV_per_angstrom": 0.45, "dopants": {"La": {"effective_coordination_number": 4.87, "oxygen_bond_angstrom": 2.369, "share_of_its_oxygens_on_Si": 0.4, "share_of_its_oxygens_on_Hf": 0.6}, "Tc": {"effective_coordination_number": 4.11, "oxygen_bond_angstrom": 1.742, "share_of_its_oxygens_on_Si": 0.44, "share_of_its_oxygens_on_Hf": 0.22}}, "Si_O_Si_bridges": 39, "oxygens_on_one_Si": 18, "O_O_bonds": 0}, "structure_from_the_learned_potentials": {"cell_angstrom": [10.5, 10.5, 30.0], "elements": "O O O O O O Si O O O O Si O Si O O O O O O Si Si O O O Si O O Si Si O O Si O O O Si Si O O O Si O Si O Si O O O O O Si Si Si O O Si Si O Si O Si O Si O O O Si O O O Si O Hf Hf O O Hf O Hf Hf O O Hf O O Hf O O O O O Hf Hf Hf O O O O O O Hf O Hf O O O Hf O Hf O Hf Hf Hf O O Hf O O O O O O Hf O O O O O O O O Hf O O O Hf Hf O O Hf Hf O O La Tc La O O O O O O O O La O La Tc O La O O O O La O O", "tags": "011100101001001010101011100101000010110010110100011001110010010011011101122211221122222221111111222122221222111221111121211112221121122121222111111111111111111111111111", "positions_angstrom": [[5.513, 0.102, 5.445], [9.917, 0.661, 9.867], [1.393, 9.63, 16.472], [6.204, 7.236, 10.346], [1.048, 9.253, 6.209], [4.401, 6.578, 8.333], [4.347, 3.466, 9.584], [0.268, 1.223, 5.404], [5.789, 0.617, 12.378], [9.171, 1.807, 7.39], [7.974, 6.078, 5.276], [1.926, 1.67, 12.571], [6.774, 4.021, 6.254], [9.333, 6.546, 8.018], [4.837, 2.173, 10.435], [2.059, 8.61, 8.522], [9.564, 9.293, 11.713], [5.366, 3.629, 8.336], [9.529, 6.57, 9.62], [2.837, 3.448, 8.896], [5.068, 7.696, 9.331], [8.251, 4.642, 6.054], [8.419, 3.344, 14.794], [6.532, 7.598, 16.278], [3.611, 3.745, 13.222], [6.03, 10.327, 8.459], [4.247, 4.987, 6.291], [6.5, 0.247, 9.941], [10.263, 1.562, 8.542], [2.228, 8.5, 10.102], [8.074, 7.434, 7.463], [4.642, 2.486, 6.037], [9.298, 1.867, 5.77], [9.106, 3.44, 5.332], [0.526, 0.779, 12.461], [2.879, 0.58, 5.944], [6.186, 1.456, 11.027], [4.483, 4.817, 12.333], [4.71, 0.629, 7.918], [7.489, 8.835, 5.349], [4.532, 8.993, 13.188], [4.408, 0.924, 6.328], [1.326, 7.327, 10.77], [4.677, 0.185, 13.457], [7.22, 0.104, 7.406], [8.443, 2.721, 16.286], [5.75, 8.758, 8.222], [9.016, 5.047, 7.444], [2.831, 7.26, 6.388], [1.979, 2.477, 11.172], [1.597, 9.852, 10.722], [1.318, 0.357, 6.324], [1.547, 7.996, 7.115], [1.555, 3.443, 9.922], [1.862, 8.295, 13.671], [1.089, 4.865, 10.502], [7.268, 7.373, 6.029], [4.265, 6.544, 6.711], [7.362, 2.464, 11.376], [5.257, 3.793, 6.723], [1.049, 0.831, 7.861], [7.897, 7.549, 15.359], [5.643, 7.14, 6.069], [7.098, 10.354, 5.794], [4.249, 4.632, 10.735], [3.836, 8.328, 10.276], [0.276, 7.023, 7.397], [0.089, 10.358, 11.129], [5.163, 0.317, 14.955], [0.243, 2.98, 9.124], [8.124, 0.929, 5.132], [0.186, 6.173, 10.771], [9.133, 4.884, 21.291], [0.446, 1.944, 24.437], [0.447, 7.199, 24.436], [5.699, 3.097, 24.859], [2.646, 9.543, 21.202], [2.014, 8.991, 18.194], [9.201, 8.348, 24.86], [9.198, 9.784, 23.332], [7.311, 9.188, 20.358], [9.233, 9.792, 21.298], [2.192, 8.346, 24.862], [7.446, 7.2, 24.441], [7.446, 0.694, 22.851], [3.946, 0.694, 22.849], [2.197, 4.533, 23.339], [5.697, 8.348, 24.868], [9.197, 5.906, 24.809], [3.074, 0.431, 18.602], [2.556, 6.677, 20.549], [5.46, 9.728, 21.214], [10.274, 5.604, 17.2], [9.878, 3.72, 19.649], [7.313, 2.077, 20.934], [9.242, 3.774, 17.248], [7.45, 3.421, 23.044], [3.947, 5.946, 22.854], [0.45, 5.937, 22.856], [0.59, 9.463, 19.424], [0.448, 3.411, 23.047], [3.946, 7.197, 24.44], [5.694, 0.656, 24.806], [2.196, 9.782, 23.33], [9.522, 5.712, 18.947], [0.447, 8.661, 23.037], [2.2, 5.904, 24.81], [5.698, 4.537, 23.335], [4.392, 3.776, 15.697], [2.47, 5.312, 18.999], [9.125, 6.686, 16.014], [5.696, 9.785, 23.336], [9.201, 4.535, 23.338], [3.997, 7.937, 20.908], [0.131, 1.86, 18.896], [5.812, 7.274, 20.346], [0.149, 0.667, 20.627], [7.708, 3.549, 19.64], [2.195, 3.093, 24.867], [3.807, 7.346, 15.368], [3.947, 3.42, 23.05], [6.003, 4.927, 12.722], [9.415, 2.214, 21.089], [3.778, 0.739, 20.609], [8.429, 9.133, 15.308], [9.196, 0.654, 24.804], [3.948, 8.668, 23.051], [0.446, 0.687, 22.852], [6.721, 9.01, 18.466], [1.318, 6.904, 18.04], [7.446, 5.947, 22.856], [7.605, 7.033, 13.856], [5.643, 7.241, 18.115], [9.197, 3.096, 24.864], [5.695, 5.906, 24.808], [5.352, 1.935, 20.348], [7.447, 1.95, 24.433], [7.36, 5.653, 20.536], [7.446, 8.668, 23.05], [2.196, 0.652, 24.803], [3.946, 1.946, 24.435], [2.021, 2.178, 18.335], [1.972, 4.963, 15.277], [3.671, 6.269, 12.688], [8.11, 4.156, 12.807], [2.845, 3.544, 15.014], [6.881, 10.464, 16.606], [9.683, 5.992, 12.011], [7.641, 0.595, 19.741], [3.377, 3.419, 19.001], [6.81, 5.72, 18.544], [8.354, 7.48, 20.543], [3.215, 0.745, 12.961], [1.096, 4.543, 20.373], [2.344, 2.342, 16.267], [0.081, 7.07, 20.698], [1.585, 2.487, 13.923], [5.627, 3.7, 18.356], [3.436, 7.69, 13.774], [5.875, 4.556, 21.269], [7.885, 7.759, 11.752], [2.012, 1.628, 20.658], [3.9, 8.363, 18.872], [1.18, 4.202, 17.82], [4.221, 5.755, 18.053], [10.453, 10.328, 14.994], [6.946, 2.37, 16.874], [9.084, 1.196, 16.172]]}, "structure_after_r2SCAN": {"cell_angstrom": [10.5, 10.5, 30.0], "elements": "O O O O O O Si O O O O Si O Si O O O O O O Si Si O O O Si O O Si Si O O Si O O O Si Si O O O Si O Si O Si O O O O O Si Si Si O O Si Si O Si O Si O Si O O O Si O O O Si O Hf Hf O O Hf O Hf Hf O O Hf O O Hf O O O O O Hf Hf Hf O O O O O O Hf O Hf O O O Hf O Hf O Hf Hf Hf O O Hf O O O O O O Hf O O O O O O O O Hf O O O Hf Hf O O Hf Hf O O La Tc La O O O O O O O O La O La Tc O La O O O O La O O", "tags": "011100101001001010101011100101000010110010110100011001110010010011011101122211221122222221111111222122221222111221111121211112221121122121222111111111111111111111111111", "positions_angstrom": [[5.513, 0.102, 5.445], [9.924, 0.659, 9.862], [1.382, 9.77, 15.994], [6.209, 7.185, 10.31], [1.048, 9.253, 6.209], [4.401, 6.578, 8.333], [4.333, 3.514, 9.575], [0.268, 1.223, 5.404], [5.734, 0.789, 12.395], [9.171, 1.807, 7.39], [7.974, 6.078, 5.276], [1.846, 1.926, 12.555], [6.774, 4.021, 6.254], [9.333, 6.546, 8.018], [4.78, 2.221, 10.433], [2.059, 8.61, 8.522], [9.682, 9.405, 11.838], [5.366, 3.629, 8.336], [9.525, 6.659, 9.612], [2.837, 3.448, 8.896], [5.074, 7.69, 9.324], [8.251, 4.642, 6.054], [8.572, 3.227, 14.332], [6.306, 7.668, 15.858], [3.272, 3.969, 13.006], [6.03, 10.327, 8.459], [4.247, 4.987, 6.291], [6.435, 0.225, 9.968], [10.263, 1.562, 8.542], [2.258, 8.552, 10.094], [8.074, 7.434, 7.463], [4.642, 2.486, 6.037], [9.298, 1.867, 5.77], [9.106, 3.44, 5.332], [0.547, 0.914, 12.413], [2.879, 0.58, 5.944], [6.144, 1.512, 10.984], [4.416, 4.891, 12.279], [4.71, 0.629, 7.918], [7.489, 8.835, 5.349], [4.363, 9.27, 13.217], [4.408, 0.924, 6.328], [1.346, 7.4, 10.778], [4.593, 0.478, 13.487], [7.22, 0.104, 7.406], [8.459, 2.864, 15.903], [5.75, 8.758, 8.222], [9.016, 5.047, 7.444], [2.831, 7.26, 6.388], [1.914, 2.579, 11.096], [1.661, 9.922, 10.71], [1.318, 0.357, 6.324], [1.547, 7.996, 7.115], [1.522, 3.512, 9.845], [1.78, 8.278, 13.409], [1.082, 4.967, 10.342], [7.268, 7.373, 6.029], [4.265, 6.544, 6.711], [7.374, 2.486, 11.159], [5.257, 3.793, 6.723], [1.049, 0.831, 7.861], [7.713, 7.707, 15.038], [5.643, 7.14, 6.069], [7.098, 10.354, 5.794], [4.251, 4.742, 10.669], [3.861, 8.355, 10.272], [0.276, 7.023, 7.397], [0.164, 10.437, 11.132], [5.032, 0.582, 14.984], [0.211, 3.008, 9.075], [8.124, 0.929, 5.132], [0.208, 6.251, 10.746], [9.093, 5.092, 20.841], [0.381, 2.174, 23.973], [0.382, 7.429, 23.971], [5.634, 3.327, 24.394], [2.572, 9.757, 20.751], [2.0, 9.191, 17.749], [9.135, 8.578, 24.396], [9.132, 10.014, 22.867], [7.27, 9.354, 19.977], [9.16, 10.017, 20.824], [2.126, 8.576, 24.397], [7.381, 7.43, 23.976], [7.381, 0.925, 22.386], [3.88, 0.924, 22.384], [2.131, 4.763, 22.874], [5.632, 8.578, 24.404], [9.132, 6.136, 24.344], [3.059, 0.633, 18.149], [2.479, 6.926, 20.114], [5.383, 9.956, 20.748], [10.263, 5.812, 16.734], [9.874, 3.952, 19.223], [7.3, 2.256, 20.462], [9.239, 3.996, 16.751], [7.385, 3.651, 22.58], [3.881, 6.176, 22.389], [0.384, 6.167, 22.392], [0.553, 9.687, 18.933], [0.383, 3.642, 22.582], [3.881, 7.427, 23.976], [5.628, 0.887, 24.341], [2.13, 10.012, 22.866], [9.528, 5.908, 18.507], [0.381, 8.891, 22.573], [2.134, 6.134, 24.346], [5.633, 4.767, 22.87], [3.974, 4.718, 15.28], [2.406, 5.503, 18.639], [8.994, 6.92, 15.681], [5.631, 10.015, 22.872], [9.135, 4.765, 22.873], [3.94, 8.126, 20.513], [0.064, 2.045, 18.482], [5.77, 7.493, 19.999], [0.099, 0.854, 20.18], [7.698, 3.739, 19.194], [2.129, 3.324, 24.402], [3.539, 7.615, 15.31], [3.882, 3.65, 22.585], [5.869, 4.716, 12.807], [9.359, 2.39, 20.651], [3.78, 0.912, 20.169], [8.157, 9.306, 14.966], [9.13, 0.884, 24.34], [3.882, 8.898, 22.587], [0.381, 0.918, 22.388], [6.794, 9.06, 18.082], [1.305, 7.095, 17.59], [7.38, 6.177, 22.392], [7.461, 7.125, 13.538], [5.559, 7.418, 17.732], [9.132, 3.326, 24.399], [5.63, 6.136, 24.344], [5.325, 2.121, 19.857], [7.382, 2.181, 23.969], [7.32, 5.857, 20.12], [7.38, 8.898, 22.585], [2.13, 0.882, 24.338], [3.88, 2.177, 23.97], [1.983, 2.382, 18.067], [1.335, 5.227, 15.03], [3.855, 6.467, 12.692], [8.048, 4.248, 12.523], [2.512, 3.986, 14.803], [6.86, 10.762, 16.538], [9.726, 6.072, 11.985], [7.536, 0.764, 19.208], [3.342, 3.652, 18.64], [6.77, 5.936, 18.146], [8.316, 7.672, 20.124], [3.151, 1.076, 13.018], [1.089, 4.731, 20.052], [2.502, 2.664, 15.956], [0.037, 7.291, 20.25], [1.303, 2.842, 13.76], [5.584, 3.932, 18.006], [3.381, 7.877, 13.676], [5.813, 4.742, 20.788], [7.955, 7.92, 11.568], [1.987, 1.829, 20.169], [3.88, 8.59, 18.468], [1.087, 4.348, 17.546], [4.164, 5.946, 17.714], [10.215, 10.371, 14.68], [6.915, 2.676, 16.426], [9.032, 1.311, 16.008]]}, "run_times": ["melt and quench of 2 cells with the learned potential PET-MAD, 64 runs (168 atoms): 2,134 to 11,784 s each on 4 vCPUs (AMD EPYC, Intel Xeon).", "r²SCAN relaxation, 128 runs (168 atoms): 155 to 1,141 s each on 16 vCPUs (AMD EPYC, Intel Xeon).", "HSE06 single point, 4 runs (168 atoms): 984 to 2,833 s each on 16 vCPUs (AMD EPYC, Intel Xeon)."]}